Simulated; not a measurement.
{"formula": "Ti6CrBi2", "space_group": "P-62m", "property": "magnetocrystalline anisotropy and orbital moments", "method": {"name": "r²SCAN with spin–orbit coupling, in the projected form, by second variation, summed by tetrahedra, without the spins' canting", "program": "dft", "known_error": "On 20 ferromagnetic metals in our tests, given their measured structures and orders, it had the measured easy direction for 16 and the anisotropy constant within a factor of two for 10, but another order can reverse its sign. r²SCAN has no unique form for spins that can tilt. On 60 random magnets with small cells, in the DFT code but with smearing, older PAW data and coarser k-meshes, the spin–orbit part in its multicollinear form, which we trust less, differed from the projected form's by a median of 21%, and had the other sign for 6."}, "notes": ["The anisotropy is for 0 K, and includes the dipolar energy. We haven't tested the orbital moments against measurements.", "An element's sites are numbered as they come in the structure.", "The remaining notes are on the crystal's structure and ground state.", "r²SCAN puts the magnetic metals Cr, Fe and Co too low in energy beside many of their compounds, so one that has been made can seem unstable, most of all where that element is among its competing phases.", "A non-collinear magnetic order, of which none was calculated, may be lower.", "r²SCAN can give a metal moments that are too large, or that the real one lacks, and can choose the wrong order."], "caution": "Some of these results are doubtful; see the notes after them.", "structure": {"cell": {"a": 7.493, "c": 3.481}, "sites": [["Ti", "3f", 0.3684, 0, 0], ["Ti", "3g", 0.7605, 0, 0.5], ["Cr", "1a", 0, 0, 0], ["Bi", "2d", "1/3", "2/3", 0.5]], "relaxed_in": "r²SCAN", "starting_structure": "a calculated one from the Open Quantum Materials Database"}, "values": {"anisotropy_constant_MJ_per_m3": 0.036, "anisotropy_energy_meV_per_magnetic_atom": 0.038, "easy_axis": "b", "hard_axis": "c", "direction_is_clear_of_the_k_point_error": false, "orbital_moments_μB": {"spins along b": {"Ti1": -0.011, "Cr": -0.014}, "spins along [210]": {"Ti1": -0.007, "Cr": -0.016}}}, "ground_state": {"method": "r²SCAN", "program": "dft", "energy_above_hull_meV_per_atom": 77, "magnetic_order": "antiferromagnetic"}, "notes_on_the_results": {"notes": ["In the calculated order, spins are opposed in all of the Cr–Cr pairs at 3.48 Å. The real crystal's pattern can be another.", "Spin–orbit coupling is added to the collinear state by second variation. In r²SCAN the spin moments within atomic spheres are Ti1 ±0.77 and ±0.46; Cr ±1.85 μB. The magnetic atoms are taken to be those of Cr.", "The easiest direction comes out as b. Spins along [210] cost 0.0378 meV per magnetic atom more, and along c, the hardest, 0.1651. The barrier between the first two is K = 0.0358 MJ/m³, to within about 0.0179 from the k-points and how they are summed. K is too near its error, so which direction is easier isn't settled. The order has less symmetry than the crystal, and this is for the domain whose spins are reversed by the shortest step along [110] and kept by that along b.", "In meV per magnetic atom, the energy along [210] less that along b is made of −0.0040 from spin–orbit coupling in second variation with smearing, +0.0379 from removing the smearing and +0.0040 from the dipolar fields between the atoms (without a sample's shape). Half the change in each element's spin–orbit energy is Ti +0.0017, Cr −0.0062, Bi −0.0180. That splits what two elements cause together equally between them, and would add up to the first part if second order were exact. Here the shares add up to −0.0226, which is far from it, so they are at best a rough guide to which element causes the anisotropy.", "Orbital moments are means over a site's atoms, projected on orthogonalised (Löwdin) atomic orbitals, in second variation, and positive where parallel to the atom's spin.", "The elements' parts add up to far more than the first part, as second order isn't enough, so second variation may be far off a self-consistent result.", "The dipolar part is summed over the spin density of the run without spin–orbit coupling. It leaves out each atom's field on itself, taking an atom to be all the points that lie nearest to it. With touching spheres as the atoms, it would be +0.0035 meV per magnetic atom, in place of +0.0040.", "In its projected form, r²SCAN sees the spin density only along the direction that is being tested, so a tilt of the spins away from that direction has no exchange field. Symmetry lets the spins cant when they lie along some of these directions. The projected form leaves out the energy of that canting, which can exceed the whole anisotropy, and reverse its sign.", "The finest k-mesh has 1,080 points. The directions' energies are summed on it by tetrahedra, which have no smearing but converge more slowly with the k-mesh. The density, the spin and orbital moments and the elements' shares have a Gaussian smearing of 0.1 eV. The PAW data and the cutoff, of 528 eV, are the defaults of the DFT code.", "The remaining notes are on the crystal's structure and ground state.", "In its magnetic order, a distortion strains the crystal by up to 0.4% and shifts atoms by up to 0.03 Å, which is averaged out in the structure that is given."]}, "run_times": {"this_property": ["r²SCAN single point (18 atoms, 135 k-points, spin-polarised): 43 s on 8 vCPUs (Intel Xeon).", "NumPy and SciPy, dipolar sum over the spin density: 7 s on 8 vCPUs (Intel Xeon).", "r²SCAN single point with force-theorem magnetic anisotropy, continued from the converged state (18 atoms, 135 k-points, 1,080-point k-mesh for the non-self-consistent bands, spin-polarised): 7.6 min on 8 vCPUs (Intel Xeon).", "Together these used 68 vCPU-minutes."]}}